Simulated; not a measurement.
{"formula": "Hg3AsS4Cl", "space_group": "P6_3mc", "property": "electronic permittivity and Born charges", "method": {"name": "HSE06 perturbation theory, with the ions held, on the structure from r²SCAN", "program": "dft", "known_error": "In our tests of HSE06 on 19 crystals without moments, the electronic permittivity was typically 2% from the measured one, and at worst 35% too low."}, "notes": ["The indices and the reflectance, at normal incidence, hold well below the gap and above the vibrations, and the polarisability is by Clausius and Mossotti's relation. A single permittivity is a mean over directions, and the single index and the reflectance follow from the mean electronic permittivity. The principal indices are listed lowest first, and the birefringence is their spread.", "Tensors have x along a and y in the plane of a and b, and a Born tensor is that of the atom at its site's listed position, with a row for each direction of the field. An element's sites are numbered in the structure's order.", "The structure's stability wasn't tested in HSE06.", "The values leave out spin–orbit coupling.", "The remaining notes are on the crystal's structure and ground state.", "The gap in r²SCAN is typically 20 to 30% too narrow, by our tests."], "caution": "The crystal's structure or ground state is in some doubt; see the notes after the results.", "structure": {"cell": {"a": 7.511, "c": 9.263}, "sites": [["Hg", "6c", 0.4967, 0.5033, 0], ["As", "2a", 0, 0, 0.0166], ["S", "2b", "1/3", "2/3", 0.1349], ["S", "6c", 0.1487, 0.8513, 0.3853], ["Cl", "2b", "1/3", "2/3", 0.7115]], "relaxed_in": "r²SCAN", "starting_structure": "a measured one from the Crystallography Open Database"}, "values": {"electronic_permittivity": 6.05, "refractive_index": 2.46, "principal_refractive_indices": [2.104, 2.621, 2.621], "birefringence": 0.516, "reflectance_below_the_gap": 0.178, "electronic_polarisability_Å3_per_formula_unit": 33.9, "electronic_permittivity_tensor": [[6.87, 0, 0], [0, 6.87, 0], [0, 0, 4.43]], "born_charges_e": [{"site": "Hg", "mean": 2.42, "tensor": [[2.76, 0.17, -0.47], [0.17, 2.95, 0.27], [-0.03, 0.02, 1.55]]}, {"site": "As", "mean": 1.92, "tensor": [[2.57, 0, 0], [0, 2.57, 0], [0, 0, 0.62]]}, {"site": "S1", "mean": -1.83, "tensor": [[-2.23, 0, 0], [0, -2.23, 0], [0, 0, -1.03]]}, {"site": "S2", "mean": -1.84, "tensor": [[-2.65, 0.4, 0.37], [0.4, -2.18, -0.21], [-0.06, 0.04, -0.68]]}, {"site": "Cl", "mean": -1.84, "tensor": [[-1.67, 0, 0], [0, -1.67, 0], [0, 0, -2.19]]}]}, "ground_state": {"method": "r²SCAN", "program": "dft", "energy_above_hull_meV_per_atom": 11, "magnetic_order": "none"}, "notes_on_the_results": {"notes": ["The remaining notes are on the crystal's structure and ground state.", "Its volume ends 5% larger than in the measured structure from which it began, which is beyond the usual error."]}, "run_times": {"this_property": ["HSE06 single point (18 atoms, 18 k-points): 27 s on 16 vCPUs (Intel Xeon).", "HSE06 DFPT permittivity and Born charges with their ground state (18 atoms, 18 k-points, further k-points of its own for the field's response): 3.5 min on 32 vCPUs (Intel Xeon).", "Together these used 2.0 vCPU-hours."]}}